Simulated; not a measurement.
{"formula": "Ba2Fe2N3", "space_group": "Cmce", "property": "magnetic ground state among collinear orders", "method": {"name": "r²SCAN", "program": "dft", "known_error": "On metals of V to Ni other than oxides and halides in our tests, it told rightly whether a magnet has a net moment or is an antiferromagnet in 82 of 96, made strong magnets' net moments 14% too large on average, and gave moments to 13 of 22 that have no magnetic order. Its competing phases and elements may have used one too. Put on one zero, their energies agreed within 0.13 meV per atom in nine of ten, but about one magnetic run in fifty ended in another state."}, "notes": ["The moments are spins alone, and a site's is that within a sphere whose radius is about 0.4 of its atom's shortest bond.", "r²SCAN can give a metal moments that are too large, or that the real one lacks, and can choose the wrong order."], "caution": "Some of these results are doubtful; see the notes after them.", "values": {"magnetic_order": "antiferromagnetic", "kind_of_order_is_decided_in_this_method": true, "net_moment_μB_per_formula_unit": 0.0, "list_of_orders": [{"order": "the ground state's order (spins opposed in all of the Fe–Fe pairs at 3.52 Å, all at 3.67 Å and all at 4.39 Å)", "energy_meV_per_magnetic_atom": -419}, {"order": "spins opposed in all of the Fe–Fe pairs at 3.52 Å, all at 3.67 Å and none at 4.39 Å", "energy_meV_per_magnetic_atom": -401}, {"order": "spins opposed in all of the Fe–Fe pairs at 3.52 Å, none at 3.67 Å and all at 4.39 Å", "energy_meV_per_magnetic_atom": -318}, {"order": "spins opposed in all of the Fe–Fe pairs at 3.52 Å, none at 3.67 Å and none at 4.39 Å", "energy_meV_per_magnetic_atom": -305}, {"order": "parallel spins", "energy_meV_per_magnetic_atom": 0}]}, "structure": {"cell": {"a": 8.535, "b": 10.407, "c": 5.754}, "sites": [["Ba", "8e", 0.25, 0.1175, 0.25], ["Fe", "8f", 0, 0.1526, 0.8394], ["N", "4a", 0, 0, 0], ["N", "8f", 0, 0.2151, 0.5476]], "relaxed_in": "r²SCAN", "starting_structure": "a calculated one from the Alexandria database"}, "ground_state": {"method": "r²SCAN", "program": "dft", "energy_above_hull_meV_per_atom": 0}, "notes_on_the_results": {"notes": ["By their coarse meshes of k-points, the list's energies can be several meV off.", "The crystal's relaxation moved far from the starting structure.", "The crystal's relaxation began in space group P2_1/c with 14 atoms in the primitive cell, and ended within 0.03 Å of the higher symmetry of space group Cmce.", "Spins are opposed in all of the Fe–Fe pairs at 3.52 Å and in all at 3.67 Å. The spins form alternating (1 −2 0) layers, 2.2 Å apart. The pairs that N bridges at over 140° are Fe–N–Fe at 3.52 Å (152°) and 3.67 Å (180°), all opposed.", "This is the lowest state found from 33 collinear starts. The list's distances and energies, per Fe, are from rougher runs with fewer k-points, on one structure close to the final one. With the two compared states relaxed and with the full k-points, this state lies 381 meV per Fe below parallel spins. The list leaves out further states, from −133 up.", "Parallel spins gain 102 meV per Fe over the state without moments, to which they first led, when they are relaxed from the opposed order's symmetrised structure and larger moments. That shifts atoms by up to 0.86 Å, and the gain includes any tilts or other moves that come with it. The comparison of the orders is with that state.", "Without a U, r²SCAN may turn an insulating nitride with moments into a metal: in our tests HSE06 opened a gap of over 0.3 eV in 12 of 40 such metals."]}}